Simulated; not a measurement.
{"film": "amorphous sp²-bonded BN", "guest": "Fe", "method": "Plane-wave PAW DFT in our DFT code, at Γ, in fixed periodic cells with one added atom of the guest. Many starts were proposed by a learned potential, and r²SCAN found every structure here, with a cutoff of 330 eV, coarse grids and a held total spin. Energies are single points at those structures, with a free spin and the program's search for lower electronic states, in r²SCAN, r²SCAN+rVV10 and PBEsol at 570 eV, and in HSE06 and DD-PBE0 at 510 eV. (The cutoffs are smooth, and the program's warnings quote their upper ends, 10% higher.) Another method may prefer another site, spin or path than r²SCAN's. DD-PBE0 is PBE0 with 1/ε∞ of exact exchange, here 0.27. A full shell with a wide gap was tested for a magnetic state only in r²SCAN. There is no spin–orbit coupling, and no thermal or zero-point term. A cell's highest filled and lowest empty Kohn–Sham levels are given where they lie at the guest, shifted for its images, which can put them outside the gap.", "cells": "The film is modelled by 5 periodic cells, with no surface, which were chosen from 12 for a low energy and a wide gap. Each was built from chosen groups, with no dangling bond, by Wooten, Winer and Weaire's bond switching on our own rough springs, at a chosen 2.1 g/cm³, so its chemistry is assumed, and a deposited film has more defects. The learned potential PET-MAD-S 1.6 then relaxed each, with or without a brief anneal, and kept whichever of 20 or more local disturbances lowered it, and r²SCAN+rVV10 relaxed it to zero stress. This record uses 3 of them.", "check_against_measurements": "We found no measured energy of solution or charge level to check these against. Ten ions' bonds in silica, two silicate glasses and As₂Se₃ were a mean of 3.7% from those in X-ray absorption, and mostly too long, which missed our mark of 3%. The measured ions have compensating charges nearby, which these lack, and six are in a glass of another composition.", "known_errors": "Cells scatter by a median 0.14 eV, and in 10 trials another seed's first search moved the stablest energy by a mean of 0.15 eV (each about 6% of a typical one), and at worst by 0.65 eV. In cells four times as large, 9 energies at charge +1 moved by a mean of 0.02 eV (about 1%), 16 at +2 by 0.10 eV (2%), and 10 at higher charges by 0.25 eV (5%), and at worst by 0.53 eV. About a tenth of charged sites have a potential that is centred away from the guest, and can be further off. VASP's r²SCAN, at the same structures, differed from 21 energies of solution by a mean of 0.04 eV (1.5%). A search twice as hard found a site over 0.1 eV lower for 16 of 81 charges, and ended that much higher for 3. Real films have rarer and deeper sites, and other defects, than a few small cells do, and their density may differ.", "film_alone": {"atoms_in_a_cell": {"B": 66, "N": 66}, "density_g_per_cm3": 2.14, "r²SCAN_permittivity_at_Γ_as_a_median_of_three_cells": {"static": 5.74, "optical": 3.69}, "gap_at_Γ_eV": {"r²SCAN": 2.53, "r²SCAN+rVV10": 2.5, "PBEsol": 1.99, "HSE06": 3.39, "DD-PBE0": 4.33}, "flaws_summed_over_these_cells": {"B with 4 bonds": 2}}, "definitions": "An energy of solution is that of moving one atom from its own crystal (ferromagnetic bcc Fe, relaxed in each semilocal method on a dense mesh), or from the vacuum, to the lowest site found in a cell. Any electrons go to or from the middle of that method's gap. A real contact sets another Fermi level, and each eV higher adds the charge × 1 eV, so a negative energy needn't mean that the metal dissolves. A charge is the whole cell's, and needn't be the guest's oxidation state. Its images are corrected by Kumagai and Oba's scheme. Charges from −1 to +3 were tried. A learned potential relaxed over 100 starts in a cell, in its voids and its bonds, and at each charge r²SCAN relaxed the lowest few and some others. In cell 2 r²SCAN also started from low sites found there for Mn. The guest replaces no atom, so a slow reaction with the film could end lower. A charge has values only if r²SCAN leaves no loose electron, hole or spin in the film in at least half of the cells, though the film's own bonds may take up or give a pair of electrons. A level under 0 or over the gap lies in a band. Two of the film's atoms count as bonded up to 0.33 Å over their covalent radii's sum, unless both are Si, Ge, B or P and they share two or more N, O or C neighbours. A bond is listed as broken or made only if their distance also changes by over 0.5 Å, and a metal's contacts with metals, Si or Ge aren't listed.", "stablest_charge_at_mid-gap": {"r²SCAN": "0", "r²SCAN+rVV10": "0", "PBEsol": "0", "HSE06": "+2", "DD-PBE0": "+2"}, "its_mean_energy_of_solution_eV": {"from_the_free_atom": {"r²SCAN": -3.02, "r²SCAN+rVV10": -3.35, "PBEsol": -4.05}}, "references'_moments_μB": {"the_free_atom": 4.0, "an_atom_of_its_crystal": {"r²SCAN": 2.6, "r²SCAN+rVV10": 2.6, "PBEsol": 2.1}}, "mean_charge_levels_over_the_valence_edge_eV": {"r²SCAN": {"+2/+1": 0.88, "+1/0": 1.07, "0/−1": 1.56}, "r²SCAN+rVV10": {"+2/+1": 0.86, "+1/0": 1.06, "0/−1": 1.57}, "PBEsol": {"+3/+2": -0.76, "+2/+1": 0.36, "+1/0": 0.77, "0/−1": 1.56}, "HSE06": {"+3/+2": -0.75, "+2/+1": 1.77, "+1/0": 1.81, "0/−1": 1.98}, "DD-PBE0": {"+3/+2": -0.32, "+2/+1": 2.3, "+1/0": 2.32, "0/−1": 2.44}}, "methods_agree_on": {"the_stablest_charge": false, "the_sign_from_its_crystal": true, "the_sign_from_the_free_atom": true}, "by_charge": {"−1": {"mean_from_its_crystal_eV": {"r²SCAN+rVV10": 1.85, "PBEsol": 2.17}, "mean_from_the_free_atom_eV": {"r²SCAN+rVV10": -3.03, "PBEsol": -3.48, "HSE06": -1.87}, "r²SCAN_lowest_sites": {"cell 1": {"from_its_crystal_eV": 1.4, "charge_correction_in_that_eV": 0.12, "film's_bonds_changed": {"broken": {"B–N": 1}, "made": {"B–N": 2}}, "neighbours_Å": "N 1.99, B 2.08, B 2.20, N 2.23", "guest's_Bader_charge_e": 0.66, "cell's_moment_μB": 3.0, "guest's_Hirshfeld_moment_μB": 3.0, "highest_filled_level": {"over_the_film's_valence_edge_eV": 1.66, "share_on_the_guest": 0.79}}, "cell 2": {"from_its_crystal_eV": 2.06, "charge_correction_in_that_eV": 0.18, "film's_bonds_changed": {"broken": {"B–N": 2}, "made": {"B–N": 3, "B–B": 1}}, "neighbours_Å": "N 1.92, N 2.01, N 2.17", "cell's_moment_μB": 3.0, "guest's_Hirshfeld_moment_μB": 2.86, "highest_filled_level": {"over_the_film's_valence_edge_eV": 1.94, "share_on_the_guest": 0.79}}, "cell 3": {"charge_correction_in_that_eV": 0.2, "film's_bonds_changed": {"broken": {"B–N": 2}, "made": {"B–B": 1, "B–N": 1}}, "neighbours_Å": "N 2.01, N 2.06, N 2.08, N 2.52", "guest's_Bader_charge_e": 0.89, "cell's_moment_μB": 3.0, "guest's_Hirshfeld_moment_μB": 2.87, "highest_filled_level": {"over_the_film's_valence_edge_eV": 1.7, "share_on_the_guest": 0.74}}}}, "0": {"mean_from_the_free_atom_eV": {"r²SCAN": -3.02, "r²SCAN+rVV10": -3.35, "PBEsol": -4.05, "HSE06": -2.15, "DD-PBE0": -2.08}, "r²SCAN_lowest_sites": {"cell 1": {"from_its_crystal_eV": 0.95, "film's_bonds_changed": {"broken": {"B–N": 1}, "made": {"B–N": 2}}, "neighbours_Å": "B 2.07, N 2.07, N 2.12", "guest's_Bader_charge_e": 0.81, "cell's_moment_μB": 4.0, "guest's_Hirshfeld_moment_μB": 3.58, "highest_filled_level": {"over_the_film's_valence_edge_eV": 0.48, "share_on_the_guest": 0.38}, "lowest_empty_level": {"over_the_film's_valence_edge_eV": 2.01}}, "cell 2": {"film's_bonds_changed": {"broken": {"B–N": 1}, "made": {"B–N": 2}}, "guest's_Bader_charge_e": 0.69, "cell's_moment_μB": 2.0, "guest's_Hirshfeld_moment_μB": 2.16, "highest_filled_level": {"over_the_film's_valence_edge_eV": 1.84, "share_on_the_guest": 0.83}}, "cell 3": {"film's_bonds_changed": {"broken": {"B–N": 3}, "made": {"B–N": 4}}, "neighbours_Å": "B 1.99, N 2.00, N 2.04, N 2.14, N 2.18, N 2.30", "guest's_Bader_charge_e": 0.78, "cell's_moment_μB": 2.0, "guest's_Hirshfeld_moment_μB": 2.31, "highest_filled_level": {"over_the_film's_valence_edge_eV": 0.93, "share_on_the_guest": 0.6}}}}, "+1": {"mean_from_the_free_atom_eV": {"r²SCAN+rVV10": -3.15, "PBEsol": -3.83, "HSE06": -2.27, "DD-PBE0": -2.23}, "r²SCAN_lowest_sites": {"cell 1": {"charge_correction_in_that_eV": 0.32, "film's_bonds_changed": {"broken": {"B–N": 2}, "made": {"B–N": 3}}, "neighbours_Å": "B 2.08, N 2.14, N 2.18, N 2.28, B 2.31", "guest's_Bader_charge_e": 0.92, "cell's_moment_μB": 3.0, "guest's_Hirshfeld_moment_μB": 2.93, "highest_filled_level": {"over_the_film's_valence_edge_eV": 0.19, "share_on_the_guest": 0.74}}, "cell 2": {"charge_correction_in_that_eV": 0.29, "film's_bonds_changed": {"broken": {"B–N": 1}, "made": {"B–N": 2}}, "guest's_Bader_charge_e": 0.98, "cell's_moment_μB": 3.0, "guest's_Hirshfeld_moment_μB": 2.89, "highest_filled_level": {"over_the_film's_valence_edge_eV": -0.14, "share_on_the_guest": 0.66}, "lowest_empty_level": {"over_the_film's_valence_edge_eV": 1.68, "share_on_the_guest": 0.81}}, "cell 3": {"charge_correction_in_that_eV": 0.32, "film's_bonds_changed": {"broken": {"B–N": 3}, "made": {"B–N": 4}}, "neighbours_Å": "N 1.94, B 2.02, N 2.12, N 2.12, N 2.14, N 2.15, B 2.33", "guest's_Bader_charge_e": 0.99, "cell's_moment_μB": 3.0, "guest's_Hirshfeld_moment_μB": 2.79, "highest_filled_level": {"over_the_film's_valence_edge_eV": 0.26, "share_on_the_guest": 0.66}, "lowest_empty_level": {"over_the_film's_valence_edge_eV": 1.43, "share_on_the_guest": 0.54}}}}, "+2": {"r²SCAN_lowest_sites": {"cell 1": {"charge_correction_in_that_eV": 1.11, "film's_bonds_changed": {"broken": {"B–N": 1}, "made": {"B–N": 2}}, "guest's_Bader_charge_e": 1.29, "cell's_moment_μB": 4.0, "guest's_Hirshfeld_moment_μB": 3.49, "highest_filled_level": {"over_the_film's_valence_edge_eV": -0.59, "share_on_the_guest": 0.79}, "lowest_empty_level": {"over_the_film's_valence_edge_eV": 0.79, "share_on_the_guest": 0.79}}, "cell 2": {"from_its_crystal_eV": 1.59, "charge_correction_in_that_eV": 1.05, "film's_bonds_changed": {"broken": {"B–N": 2}, "made": {"B–N": 2}}, "guest's_Bader_charge_e": 1.27, "cell's_moment_μB": 4.0, "guest's_Hirshfeld_moment_μB": 3.49, "highest_filled_level": {"over_the_film's_valence_edge_eV": -0.89, "share_on_the_guest": 0.89}, "lowest_empty_level": {"over_the_film's_valence_edge_eV": 0.67, "share_on_the_guest": 0.74}}, "cell 3": {"charge_correction_in_that_eV": 1.22, "film's_bonds_changed": {"broken": {"B–N": 3}, "made": {"B–N": 4}}, "guest's_Bader_charge_e": 1.25, "cell's_moment_μB": 4.0, "guest's_Hirshfeld_moment_μB": 3.31, "lowest_empty_level": {"over_the_film's_valence_edge_eV": -0.07, "share_on_the_guest": 0.67}}}}, "+3": {"mean_from_its_crystal_eV": {"r²SCAN": 4.3, "r²SCAN+rVV10": 4.22, "PBEsol": 4.22}, "mean_from_the_free_atom_eV": {"r²SCAN": -0.33, "r²SCAN+rVV10": -0.66, "PBEsol": -1.43, "HSE06": 0.11, "DD-PBE0": 0.12}, "r²SCAN_lowest_sites": {"cell 1": {"from_its_crystal_eV": 4.6, "charge_correction_in_that_eV": 2.49, "film's_bonds_changed": {"broken": {"B–N": 1}, "made": {"B–N": 2}}, "guest's_Bader_charge_e": 1.57, "cell's_moment_μB": 5.0, "guest's_Hirshfeld_moment_μB": 3.88, "lowest_empty_level": {"over_the_film's_valence_edge_eV": -1.26, "share_on_the_guest": 0.78}}, "cell 2": {"from_its_crystal_eV": 4.02, "charge_correction_in_that_eV": 2.22, "film's_bonds_changed": {"broken": {"B–N": 2}, "made": {"B–N": 3}}, "guest's_Bader_charge_e": 1.42, "cell's_moment_μB": 5.0, "guest's_Hirshfeld_moment_μB": 3.74}, "cell 3": {"from_its_crystal_eV": 4.27, "charge_correction_in_that_eV": 2.41, "film's_bonds_changed": {"broken": {"B–N": 1}, "made": {"B–N": 2}}, "neighbours_Å": "N 1.79, N 1.95, N 2.02, N 2.04, N 2.37", "guest's_Bader_charge_e": 1.33, "cell's_moment_μB": 3.0, "guest's_Hirshfeld_moment_μB": 2.57, "lowest_empty_level": {"over_the_film's_valence_edge_eV": -1.26, "share_on_the_guest": 0.74}}}}}, "doubts": ["Some of these results are doubtful; see the notes after them."], "notes_on_the_results": {"doubts": ["At charge −1 in cell 2, a site that was lower only by the film's own settling was passed over.", "At charge −1 in cell 2, the film ends 1.04 eV lower in r²SCAN once the guest is taken out again, and that gain isn't counted.", "At charge −1 in cell 3, a site that was lower only by the film's own settling was passed over.", "At charge −1 in cell 3, the film ends 1.39 eV lower in r²SCAN once the guest is taken out again, and that gain isn't counted.", "At charge 0 in cell 1, the guest binds to or undoes a flaw of the cell's own (B with 4 bonds), which may hold some of the charge, and may be rarer in a real film.", "At charge 0 in cell 2, the charge may only just stay at the guest, as it didn't in the search's first look, which can have been at another site.", "At charge 0 in cell 2, the film ends 2.75 eV lower in r²SCAN once the guest is taken out again, and that gain isn't counted.", "At charge 0 in cell 3, a site that was lower only by the film's own settling was passed over.", "At charge 0 in cell 3, the film ends 1.66 eV lower in r²SCAN once the guest is taken out again, and that gain isn't counted.", "At charge 0, the cells' sites rank quite differently in PBEsol, HSE06 and DD-PBE0 than in r²SCAN, so the mean there is probably too high, and its levels unsure.", "At charge +1 in cell 1, the film ends 0.60 eV lower in r²SCAN once the guest is taken out again, and that gain isn't counted.", "At charge +1 in cell 2, the film ends 2.75 eV lower in r²SCAN once the guest is taken out again, and that gain isn't counted.", "At charge +1 in cell 3, a site that was lower only by the film's own settling was passed over.", "At charge +1 in cell 3, the film ends 1.66 eV lower in r²SCAN once the guest is taken out again, and that gain isn't counted.", "At charge +2 in cell 1, the film ends 0.60 eV lower in r²SCAN once the guest is taken out again, and that gain isn't counted.", "At charge +2 in cell 2, the film ends 1.92 eV lower in r²SCAN once the guest is taken out again, and that gain isn't counted.", "At charge +2 in cell 3, the state in PBEsol has a moment of about 2 μB, but the structure was found with 4.", "At charge +2 in cell 3, a site that was lower only by the film's own settling was passed over.", "At charge +2 in cell 3, the film ends 1.66 eV lower in r²SCAN once the guest is taken out again, and that gain isn't counted.", "At charge +2, the cells' sites rank quite differently in PBEsol, HSE06 and DD-PBE0 than in r²SCAN, so the mean there is probably too high, and its levels unsure.", "At charge +3 in cell 1, the film ends 0.60 eV lower in r²SCAN once the guest is taken out again, and that gain isn't counted.", "At charge +3 in cell 2, the program questions the state or energy in PBEsol, HSE06 and DD-PBE0 (changed_orbitals).", "At charge +3 in cell 2, the charge may only just stay at the guest, as it didn't in the search's first look, which can have been at another site.", "At charge +3 in cell 2, the film ends 1.92 eV lower in r²SCAN once the guest is taken out again, and that gain isn't counted.", "At charge +3 in cell 3, a site that was lower only by the film's own settling was passed over.", "At charge +3 in cell 3, the film ends 0.34 eV lower in r²SCAN once the guest is taken out again, and that gain isn't counted.", "At charge +3, the cells' sites rank quite differently in PBEsol than in r²SCAN, so the mean there is probably too high, and its levels unsure."]}, "run_times": ["the guest's starting places, by geometry alone, 3 runs: 14 to 15 s each on 4 vCPUs (AMD EPYC 9755).", "relaxations with a learned potential, and not DFT, 30 runs (133 atoms): 7 to 35 s each on one shared H100.", "relaxations at each charge, in r²SCAN at the searches' cutoff, in our DFT code, 3 runs (133 atoms): 314 to 501 s each on one H100.", "relaxations at each charge, in r²SCAN at the searches' cutoff, in our DFT code, 8 runs (133 atoms): 255 to 6,042 s each on 4 vCPUs (AMD EPYC 9755).", "single points in r²SCAN, then r²SCAN+rVV10, then PBEsol, with the search for lower states, in our DFT code, 18 runs (132 to 133 atoms): 33 to 564 s each on 8 vCPUs (AMD EPYC, AMD EPYC 9755).", "single points in HSE06, then DD-PBE0, with the search for lower states, in our DFT code, 3 runs (132 atoms): 12 to 15 s each on one H200.", "relaxations of the film with the guest taken out, in r²SCAN at the searches' cutoff, in our DFT code, 17 runs (132 atoms): 63 to 1,237 s each on 4 vCPUs (AMD EPYC 9755).", "single points in r²SCAN, with the search for lower states, in our DFT code, 17 runs (132 atoms): 31 to 221 s each on 8 vCPUs (AMD EPYC 9755).", "single points in HSE06, then DD-PBE0, with the search for lower states, in our DFT code, 15 runs (133 atoms): 26 to 50 s each on one H100.", "the free atom in r²SCAN, in our DFT code (1 atoms): 56 s on 8 vCPUs (AMD EPYC).", "the free atom in r²SCAN+rVV10, in our DFT code (1 atoms): 90 s on 8 vCPUs (AMD EPYC).", "the free atom in PBEsol, in our DFT code (1 atoms): 75 s on 8 vCPUs (AMD EPYC).", "the free atom in HSE06, in our DFT code (1 atoms): 60 s on 8 vCPUs (AMD EPYC).", "the free atom in DD-PBE0, in our DFT code (1 atoms): 110 s on 8 vCPUs (AMD EPYC 9755).", "the guest's own crystal, relaxed in r²SCAN, in our DFT code (1 atoms): 8 s on 8 vCPUs (AMD EPYC).", "the guest's own crystal, relaxed in r²SCAN+rVV10, in our DFT code (1 atoms): 10 s on 8 vCPUs (AMD EPYC).", "the guest's own crystal, relaxed in PBEsol, in our DFT code (1 atoms): 7 s on 8 vCPUs (AMD EPYC)."]}